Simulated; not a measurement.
{"material": "amorphous Sb₃₉Ge₂₁Se₄₀", "nominal_atomic_percent": {"Ge": 21.0, "Sb": 39.0, "Se": 40.0}, "how_its_cells_were_made": "A learned potential (a NEP) cooled 6 melts of about 100 atoms (starting temperature 1200 K) at 0.7 K/ps, under 0.3 GPa, and another, PET-MAD, annealed them. VASP, in r²SCAN+rVV10 without spin, then relaxed each glass's atoms and volume at 0 K. The melts were cooled under a load, which was chosen to bring six trial glasses near their measured densities. So fast a quench leaves more disorder than a real glass has, and the composition may really crystallise or unmix.", "cell": "Number 6 of 6. One cell's values scatter about the glass's.", "atoms_in_the_cell": {"Ge": 21, "Sb": 40, "Se": 41}, "structure": {"method": "A learned potential's quench, last relaxed in r²SCAN+rVV10 by our DFT code.", "cubic_cell_side_angstrom": 14.361, "positions_angstrom": {"Ge": [[6.52, 6.58, 13.88], [2.14, 10.24, 14.21], [7.0, 1.45, 12.09], [0.97, 8.78, 1.64], [2.41, 1.09, 9.44], [0.83, 10.54, 7.15], [10.04, 8.93, 13.34], [3.3, 13.13, 12.6], [10.37, 1.5, 10.39], [12.46, 12.67, 5.24], [4.49, 0.65, 6.61], [12.12, 14.27, 1.7], [9.94, 9.63, 10.98], [13.68, 3.11, 7.92], [4.18, 12.82, 1.62], [9.65, 5.78, 1.24], [5.56, 12.17, 13.03], [3.74, 11.1, 9.94], [9.77, 10.89, 7.18], [0.25, 7.41, 5.22], [12.3, 8.61, 14.19]], "Sb": [[6.88, 12.64, 10.74], [5.93, 6.03, 6.76], [8.58, 0.68, 5.86], [12.81, 13.73, 7.72], [6.58, 13.32, 7.05], [6.45, 12.55, 4.24], [12.88, 9.82, 2.13], [9.85, 11.97, 4.73], [9.63, 2.33, 2.84], [14.08, 0.39, 13.34], [10.44, 7.57, 5.22], [4.55, 8.07, 3.75], [3.92, 4.83, 10.82], [9.16, 12.79, 12.49], [6.0, 5.46, 3.8], [11.38, 11.88, 10.95], [10.09, 13.11, 8.68], [12.73, 5.99, 0.16], [7.26, 9.87, 7.4], [2.32, 5.82, 13.18], [1.04, 2.29, 6.05], [6.35, 9.64, 13.56], [2.77, 8.53, 10.31], [2.0, 13.97, 7.13], [3.02, 4.22, 6.78], [8.18, 4.38, 10.26], [10.88, 7.57, 9.57], [0.46, 2.84, 10.34], [11.15, 4.7, 6.22], [7.07, 1.14, 3.41], [5.08, 2.72, 4.9], [4.03, 2.85, 0.46], [6.83, 9.7, 4.54], [11.75, 9.13, 7.27], [8.72, 10.84, 0.39], [7.27, 9.78, 10.7], [13.65, 7.71, 10.58], [7.67, 3.3, 6.71], [9.37, 9.49, 3.27], [0.51, 3.65, 3.51]], "Se": [[4.29, 2.33, 8.45], [3.48, 8.58, 12.91], [4.94, 7.07, 9.94], [8.8, 3.53, 0.71], [8.14, 7.35, 7.36], [6.24, 13.54, 0.59], [12.38, 7.55, 3.31], [12.88, 0.7, 11.07], [11.55, 2.15, 7.44], [4.21, 7.9, 6.31], [10.57, 3.88, 11.01], [1.75, 5.07, 9.33], [1.09, 8.27, 7.6], [3.2, 2.38, 2.87], [9.81, 14.07, 1.89], [3.88, 13.11, 3.94], [1.95, 5.6, 4.53], [1.75, 12.01, 11.21], [4.26, 5.5, 0.68], [0.62, 6.34, 1.42], [7.63, 1.88, 9.66], [13.77, 9.46, 12.49], [3.96, 0.65, 11.27], [6.76, 3.96, 12.49], [13.23, 0.1, 3.81], [1.84, 8.97, 3.91], [13.8, 11.46, 8.83], [9.26, 6.65, 13.18], [13.28, 5.46, 7.58], [4.18, 10.46, 1.38], [12.32, 4.32, 3.94], [14.26, 11.04, 4.96], [3.11, 11.4, 7.53], [7.42, 6.93, 1.84], [13.66, 5.56, 12.09], [9.49, 0.97, 12.83], [12.83, 1.94, 0.68], [1.74, 3.21, 13.63], [12.86, 12.67, 0.07], [2.46, 13.9, 0.39], [8.5, 4.52, 4.51]]}}, "density": {"method": "The volume that VASP's r²SCAN+rVV10 gave after the learned potential's quench.", "known_error": "It was about 4% under the measured density in 32 chalcogenide glasses and films.", "g_per_cm3": 5.4}, "thermal_conductivity": {"method": "Calculated by the harmonic theory of Allen and Feldman, in r²SCAN+rVV10 without spin, by our plane-wave PAW DFT code. That relaxed the cell's atoms again at its volume, to 0.003 eV/Å, and found its force constants by perturbation theory, at 300 eV and Γ. They were interpolated to 4×4×4 wavevectors. The long-ranged forces of the Born charges are left out in this cell, where the filled and empty levels at that k-point, which may be a defect's, lie within 0.5 eV, and the levels there are smeared by 0.05 eV. A mode's diffusivity sums its couplings to the others by the heat flux, and we gave that sum's delta function a Gaussian's standard deviation of 0.36 meV, which is four spacings of the lower half of the modes. The modes have Bose–Einstein statistics, and the structure is frozen at every temperature. Anharmonicity, the long free paths of sound waves, any electrons' heat and a film's interfaces are left out.", "known_error": "It usually reads low, and it failed its check on changes. For about 35 chalcogenide glasses and films at room temperature, it gave a median of about 0.75 of the measured value, and 0.6 to 1.15 for eight in ten. Most bulk selenides read about 0.7, as did Ge₂Sb₂Te₅, the best-measured film, while one laboratory's films and two Te-rich glasses mostly read high. It followed the changes among bulk Ge–Ga–Se glasses, but among like tellurides it did worse than assuming none. Other temperatures are unchecked, and many such glasses soften or crystallise below 600 K.", "at_300_k_w_per_m_k": 0.169, "along_x_y_and_z_at_300_k_w_per_m_k": [0.164, 0.174, 0.169], "by_temperature_w_per_m_k": {"100 K": 0.155, "150 K": 0.163, "200 K": 0.166, "250 K": 0.168, "300 K": 0.169, "400 K": 0.17, "500 K": 0.17, "600 K": 0.17}}, "run_times": ["r²SCAN+rVV10 relaxation, perturbation theory and Allen–Feldman sums in our DFT code (102 atoms): 1,022 s on 16 vCPUs (AMD EPYC)."]}